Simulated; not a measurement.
{"formula": "LaYPdGa", "space_group": "Amm2", "property": "plasma frequency and Fermi velocity", "method": {"name": "r²SCAN", "program": "The DFT code and BoltzTraP2 26.3.1", "known_error": "In our tests on 28 metals, its plasma frequencies missed the measured ones by 13% in the median and were mostly too high, most of all in the magnets Fe and FeSn, at 1.7 and 2.6 times the measured."}, "notes": ["BoltzTraP2 interpolated the bands from 342 irreducible k-points. The sums over the Fermi surface are at 300 K, without spin–orbit coupling. The plasma frequency is Drude's, unscreened. All electrons are taken to have one mean free path λ, which isn't calculated. Correlations that make electrons heavier are left out."], "structure": {"cell": {"a": 4.499, "b": 4.365, "c": 10.244}, "sites": [["La", "2a", 0, 0, 0], ["Y", "2b", 0.5, 0, 0.2842], ["Pd", "2a", 0, 0, 0.7224], ["Ga", "2b", 0.5, 0, 0.583]], "relaxed_in": "r²SCAN", "starting_structure": "a calculated one from the Alexandria database"}, "values": {"plasma_frequency_eV": 2.89, "rms_fermi_velocity_1e5_m_per_s": 3.49, "resistivity_times_mean_free_path_1e-16_ohm_m2": 21.8, "lowest_plasma_frequency_eV": 2.2, "highest_plasma_frequency_eV": 3.62, "resistivity_times_mean_free_path_along_best_axis_1e-16_ohm_m2": 15.5, "resistivity_times_mean_free_path_along_worst_axis_1e-16_ohm_m2": 32.6}, "ground_state": {"method": "r²SCAN", "program": "dft", "energy_above_hull_meV_per_atom": 66, "magnetic_order": "none"}, "notes_on_the_results": {"notes": ["The plasma frequency is 3.62 eV along b, 2.67 along a and 2.20 along c, with a root mean square of 2.89. On their own k-mesh, these sums have 0.66 states per eV and atom at the Fermi level.", "The resistivity times λ is 15.5 × 10⁻¹⁶ Ω m² along b, 23.3 along a and 32.6 along c, with a harmonic mean of 21.8."]}, "run_times": {"this_property": ["r²SCAN single point with band energies, 3 runs (4 atoms, 480 k-points): from 24 s (bands at 320 k-points) to 39 s (bands at 342 k-points) on 4 vCPUs (AMD EPYC), summing to 1.7 min.", "BoltzTraP2, band interpolation and Boltzmann transport, 2 runs (4 atoms, 4 bands): 4 s (150 irreducible k-points) and 4 s (342 irreducible k-points) on 4 vCPUs (AMD EPYC).", "Together these used 7.3 vCPU-minutes."]}}